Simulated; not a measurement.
{"formula": "TiPt5P", "space_group": "P4/mmm", "property": "relaxed structure and formation energy", "method": {"name": "r²SCAN", "program": "our DFT code", "known_error": "On alloys and other crystals with few anions or none in our tests, it missed measured formation enthalpies by 0.05 eV per atom and volumes by 1.5% on average. Its competing phases and elements may have used any of our builds. Put on one zero, their energies agreed within 0.13 meV per atom in nine of ten, but about one magnetic run in fifty ended in another state."}, "notes": ["A learned potential took the relaxation's first steps, and DFT finished it. No distortion of lower symmetry was looked for, except any that an order of spins or orbitals brings, so the crystal may be unstable against one.", "The values with spin–orbit coupling rest on a further run, with no atom moved and the spins started along c. All the others leave it out. In our tests on six compounds, our DFT code and VASP differed by 0.01 eV per atom on average in the coupling's effect on the formation energy.", "The hull is built from a list of measured and predicted phases of these elements, in the same method. Most of those were relaxed by a learned potential and then loosely by DFT, which in a few left the potential's cell as it was.", "In our tests the cohesive energies of 22 transition metals missed by 0.4 eV per atom on average, and a compound carries its elements' errors in proportion.", "The states at the Fermi level are averaged over about 0.1 eV.", "A label such as Pt1 counts that element's sites, in the structure's order.", "The formation energy is relative to ω-Ti (lower in r²SCAN than its usual form), fcc Pt and black P (measured enthalpies usually start from red P or else from white P, which lies higher).", "Our list of phases has no other structure of this formula, so none was compared."], "caution": "Some of these results are doubtful; see the notes after them.", "values": {"formation_energy_eV_per_atom": -0.732, "energy_above_hull_meV_per_atom": 4, "cohesive_energy_eV_per_atom": 5.94, "band_gap_eV": 0.0, "states_at_fermi_level_per_eV_per_atom": 0.5, "unenhanced_sommerfeld_coefficient_mJ_per_K2_per_mol_of_atoms": 1.17, "density_g_per_cm3": 16.45, "volume_Å3_per_atom": 15.2, "magnetic_order": "antiferromagnetic", "kind_of_order_is_decided_in_this_method": false, "net_moment_μB_per_formula_unit": 0.0, "formation_energy_with_spin_orbit_eV_per_atom": -0.696, "band_gap_with_spin_orbit_eV": 0.0, "states_at_fermi_level_with_spin_orbit_per_eV_per_atom": 0.55, "dimensions_of_bonding": 3, "is_polar": false, "nearest_neighbours_Å": {"Pt–P": 2.45, "Ti–Pt": 2.78}, "neighbours": {"Ti": "12 Pt (4 at 2.78 and 8 at 2.79 Å) [cuboctahedron]", "Pt1": "4 Ti at 2.78 Å and 8 Pt at 2.79 Å [cuboctahedron]", "Pt2": "2 P at 2.45 Å (107° apart), 7 Pt (4 at 2.78, 2 at 2.79 and 1 at 2.93 Å) and 2 Ti at 2.79 Å", "P": "8 Pt at 2.45 Å [PPt₈ cube]"}, "shortest_distances_of_other_pairs_Å": {"Ti–Ti": 3.93}, "lowest_mixture_of_other_formulas": [{"formula": "TiPt3", "space_group": "P-3m1", "share_of_atoms": 0.571, "formation_energy_eV_per_atom": -0.921, "structure_is_from": "the Materials Project"}, {"formula": "Pt5P2", "space_group": "C2/c", "share_of_atoms": 0.375, "formation_energy_eV_per_atom": -0.445, "structure_is_from": "the Materials Project"}, {"formula": "PtP2", "space_group": "Pa-3", "share_of_atoms": 0.054, "formation_energy_eV_per_atom": -0.794, "structure_is_from": "the Materials Project"}], "energy_above_that_mixture_meV_per_atom": 4}, "structure": {"cell": {"a": 3.93, "c": 6.887}, "sites": [["Ti", "1a", 0, 0, 0], ["Pt", "1c", 0.5, 0.5, 0], ["Pt", "4i", 0, 0.5, 0.2875], ["P", "1d", 0.5, 0.5, 0.5]], "relaxed_in": "r²SCAN", "before_relaxation": {"source": "a calculated one, made by putting other elements into a structure from the Materials Project or the Crystallography Open Database and relaxing it with the learned potential PET-OMat", "space_group": "P4/mmm", "cell": {"a": 3.962, "c": 6.888}, "sites": [["Ti", "1a", 0, 0, 0], ["Pt", "1c", 0.5, 0.5, 0], ["Pt", "4i", 0, 0.5, 0.2854], ["P", "1d", 0.5, 0.5, 0.5]]}}, "notes_on_the_results": {"notes": ["The relaxed crystal is itself among the listed phases, one from Alexandria.", "The magnetic order is undecided, since the lowest states are too close to rank with confidence. DFT often gives a metal weak moments that the real one lacks, so this one's may not be real."]}, "run_times": {"relaxation_and_ground_state": ["The learned potential PET-MAD, first guess at the structure, which DFT may not use (7 atoms): 14 s on 4 vCPUs (AMD EPYC).", "Our DFT code, r²SCAN single point, 12 runs: from 5 s (7 atoms, 294 k-points, light settings) to 44 s (14 atoms, 150 k-points, spin-polarised, light settings) on 4 vCPUs, summing to 4.0 min.", "Our DFT code, r²SCAN single point, 2 runs (14 atoms, spin-polarised): 17 s (192 k-points, light settings) and 23 s (512 k-points) on 16 vCPUs (AMD EPYC).", "Our DFT code, r²SCAN relaxation, 2 runs (7 atoms, spin-polarised): 11 s (810 k-points, 4 steps) and 12 s (384 k-points, 5 steps) on 16 vCPUs (AMD EPYC).", "Our DFT code, r²SCAN single point with band energies (14 atoms, 512 k-points, bands at 111 k-points, spin-polarised): 26 s on 16 vCPUs (AMD EPYC).", "Our DFT code, r²SCAN single point with density of states (14 atoms, 147 k-points, 1,176-point k-mesh for the density of states, spin-polarised): 18 s on 16 vCPUs (AMD EPYC).", "Our DFT code, r²SCAN+SOC single point with density of states (14 atoms, 147 k-points, 1,176-point k-mesh for the density of states): 60 s on 16 vCPUs (AMD EPYC).", "Together these used 62 vCPU-minutes."]}}